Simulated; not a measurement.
{"material": "amorphous SiO₂/largely crystalline HfO₂ with an oxide layer of 50% Cs and 50% Tl", "family": "dipole layers between amorphous silica and largely crystalline hafnia", "design": {"dopant": "Tl", "codopant": "Cs", "share": 50}, "added_cations_1e14_per_cm2": {"Cs": 3.63, "Tl": 3.63}, "method": "Learned potentials made this structure. NEP89 quenched the two films, and PET-MAD relaxed them, and then, with every mass set to 25 u, melted the middle of the stack at 5000 K, held it at 3200 K for 4.5 ps, cooled it to 1400 K in 9 ps and then to 100 K, and relaxed it. r²SCAN at 500 eV (PAW, Γ point, dipole correction) then relaxed it for up to 12 steps, towards 0.12 eV/Å. Atoms tagged 0 stayed where the potentials put them, and those tagged 2 moved as one body. The undoped stacks' and crystalline oxides' values were calculated beforehand in the DFT code, with the same PAW files. A threshold shift is the vacuum step of a blank, which is the same stack with a layer of HfO₂, less this stack's.", "check_against_measurements": "This method missed its check: for six elements, differences between mean shifts were 0.32 V off, where 0.25 was allowed and predicting no change gives 0.44. That supports a large change's direction, and not its size. The other quantities are unchecked. No measured shift was compared for Cs. No measured shift was compared for Tl.", "limits": "There is no silicon channel, gate metal or fixed charge, and the layer was put at the interface by hand. The potentials have no explicit long-range electrostatics. PET-MAD's energies favour large dipoles more than r²SCAN's do, so it probably exaggerates differences between layers. The slab's free faces can set its gap. The melt's height is fixed by an assumed volume for each oxide, which the added thickness mostly repeats.", "note": "This is one small glass. Its step scatters from glass to glass by 0.6 to 1.2 V, depending on the layer, so only the mean of many is a prediction. A state's shares are as the DFT code divides it among the atoms, and another division would give other shares.", "zero_of_the_shifts": "The blank only adds HfO₂ to HfO₂, which should shift nothing, yet its vacuum step lies 0.26 ± 0.05 V from that of the stack with no layer, for an unknown cause. So the zero of these shifts is unsure by about that much, and those from the blank were mostly more negative than the measured ones.", "threshold_shift_of_all_cells_V": {"mean": -1.722, "standard_error": 0.103, "cells": 122, "mean_from_the_stack_with_no_layer": -1.457}, "r2SCAN": {"vacuum_step_hafnia_less_silica_eV": -1.101, "slab_gap_eV": 2.913, "highest_filled_state_shares": {"O": 0.7, "Si": 0.04, "Hf": 0.0, "Cs": 0.01, "Tl": 0.25}, "lowest_empty_state_shares": {"O": 0.26, "Si": 0.0, "Hf": 0.02, "Cs": 0.07, "Tl": 0.65}, "threshold_shift_V": -0.47, "largest_force_left_eV_per_angstrom": 0.078, "dopants": {"Cs": {"effective_coordination_number": 6.45, "oxygen_bond_angstrom": 3.158, "share_of_its_oxygens_on_Si": 0.63, "share_of_its_oxygens_on_Hf": 0.37}, "Tl": {"effective_coordination_number": 2.5, "oxygen_bond_angstrom": 2.502, "share_of_its_oxygens_on_Si": 0.57, "share_of_its_oxygens_on_Hf": 0.43}}, "Si_O_Si_bridges": 46, "oxygens_on_one_Si": 4, "O_O_bonds": 0}, "structure_from_the_learned_potentials": {"cell_angstrom": [10.5, 10.5, 30.0], "elements": "O Si Si O O Si Si O O Si O O O O O O Si Si O O O O O Si O O O O O Si O O Si Si Si O O O O O Si O Si O O Si O Si O O O O O O Si Si Si O Si O Si O O O O O Si Si Si O O O O O O O Hf O O Hf Hf O Hf O Hf O O Hf O O O Hf O O Hf O Hf O O Hf O O O O Hf O O O Hf Hf O O O Hf O Hf O Hf O O O Hf O Hf O Hf O O O Hf O O Hf O O Hf O Hf O O O Hf O O Cs Tl O Tl O Tl Tl Cs O Cs O Cs", "tags": "011101101001001000001100111100000101100011010011010001100011010011011000122121121211212112122221111211222212211222212111211221121211122122112122111111111111", "positions_angstrom": [[3.617, 1.126, 7.453], [0.215, 1.974, 11.526], [8.078, 0.723, 11.917], [8.057, 0.847, 10.301], [2.63, 7.328, 5.626], [6.184, 5.926, 12.316], [3.13, 1.394, 11.53], [6.095, 4.151, 5.863], [7.303, 7.078, 12.836], [1.507, 3.139, 6.249], [9.418, 0.23, 6.08], [2.146, 8.512, 10.023], [2.141, 4.634, 6.01], [0.182, 6.115, 6.072], [6.052, 2.864, 10.23], [10.441, 2.784, 5.916], [6.279, 2.517, 6.053], [1.749, 6.162, 6.402], [7.219, 9.412, 6.932], [8.988, 1.961, 8.003], [3.392, 10.331, 11.79], [9.553, 1.194, 12.441], [2.459, 2.173, 5.352], [8.832, 9.543, 7.032], [6.28, 4.26, 12.46], [4.432, 8.2, 11.202], [8.55, 7.934, 10.609], [0.883, 6.089, 13.535], [9.32, 8.074, 6.636], [2.61, 7.685, 8.722], [4.846, 8.746, 6.393], [6.202, 2.205, 7.652], [6.778, 5.261, 6.854], [8.321, 8.198, 12.18], [9.443, 6.507, 7.008], [0.111, 1.22, 10.059], [6.894, 1.697, 12.465], [1.699, 2.822, 7.844], [9.465, 6.393, 8.639], [7.808, 2.2, 5.602], [0.596, 7.263, 12.516], [5.913, 6.212, 10.718], [3.26, 8.761, 6.169], [0.318, 6.743, 10.98], [5.09, 1.649, 5.337], [9.194, 1.832, 6.378], [2.961, 1.666, 9.955], [2.944, 8.835, 11.386], [9.324, 9.931, 8.531], [8.542, 5.362, 11.078], [3.969, 6.852, 9.035], [2.619, 8.9, 7.647], [6.53, 4.688, 8.353], [1.95, 8.259, 12.525], [5.909, 2.815, 11.828], [3.077, 2.262, 8.48], [6.088, 8.315, 7.299], [6.265, 6.781, 6.809], [9.311, 6.474, 10.275], [1.694, 1.642, 12.219], [3.602, 1.123, 5.822], [4.343, 2.319, 12.129], [8.343, 5.433, 6.509], [1.749, 6.509, 8.01], [7.744, 9.708, 12.431], [9.764, 8.14, 12.972], [5.746, 3.326, 8.73], [9.265, 0.896, 9.214], [5.169, 7.414, 9.977], [5.972, 8.356, 8.932], [3.092, 10.142, 5.319], [4.138, 3.494, 8.58], [5.222, 4.672, 19.738], [0.233, 7.906, 22.657], [0.282, 9.657, 24.612], [3.38, 7.624, 15.832], [1.648, 9.656, 23.137], [2.082, 9.611, 21.019], [5.692, 6.361, 17.325], [6.897, 2.649, 23.156], [6.317, 9.536, 19.416], [5.486, 0.904, 22.667], [4.344, 7.841, 17.499], [2.766, 8.302, 18.784], [9.488, 4.4, 24.248], [9.85, 6.034, 20.639], [8.341, 9.653, 24.677], [3.388, 4.279, 20.539], [9.683, 2.656, 20.283], [8.008, 4.399, 22.869], [7.524, 9.633, 21.092], [6.897, 6.15, 23.155], [3.084, 9.654, 24.672], [8.342, 6.153, 24.677], [1.648, 2.655, 23.135], [9.942, 10.071, 20.127], [9.235, 7.92, 20.416], [2.454, 2.601, 16.158], [7.754, 4.377, 18.982], [6.9, 9.651, 23.151], [7.685, 7.923, 19.069], [4.637, 9.908, 20.472], [5.527, 2.649, 24.628], [5.481, 4.399, 22.669], [1.647, 6.156, 23.137], [2.763, 7.906, 22.853], [7.296, 6.038, 21.075], [8.011, 7.901, 22.864], [9.487, 7.902, 24.247], [8.818, 4.406, 20.818], [2.756, 6.174, 20.98], [5.482, 7.895, 22.669], [8.341, 2.649, 24.681], [9.489, 0.902, 24.246], [5.528, 6.148, 24.628], [1.002, 9.592, 18.809], [0.231, 4.404, 22.656], [6.268, 2.859, 19.227], [5.139, 7.577, 19.632], [10.468, 7.894, 18.932], [0.284, 2.655, 24.613], [3.226, 0.905, 20.7], [4.513, 2.297, 20.068], [4.23, 4.403, 24.25], [5.526, 9.652, 24.618], [6.54, 6.098, 19.178], [5.299, 2.662, 17.507], [2.765, 0.903, 22.851], [7.267, 0.931, 19.168], [4.23, 7.902, 24.25], [0.362, 10.144, 17.143], [5.53, 9.396, 17.55], [8.673, 1.001, 20.728], [2.761, 4.408, 22.853], [0.283, 6.153, 24.614], [3.47, 8.055, 20.682], [0.236, 0.909, 22.655], [4.231, 0.902, 24.248], [2.661, 4.063, 18.745], [2.211, 2.662, 21.124], [8.014, 0.902, 22.861], [3.314, 2.455, 17.8], [3.084, 2.654, 24.664], [3.084, 6.156, 24.669], [2.665, 4.873, 11.285], [5.032, 8.44, 14.131], [4.942, 6.228, 13.283], [9.312, 4.437, 13.19], [0.104, 3.524, 11.477], [4.782, 4.71, 15.408], [1.534, 6.006, 15.896], [1.928, 0.016, 14.843], [7.245, 2.703, 21.11], [8.713, 8.411, 16.265], [2.448, 0.844, 18.845], [10.107, 2.67, 17.168]]}, "structure_after_r2SCAN": {"cell_angstrom": [10.5, 10.5, 30.0], "elements": "O Si Si O O Si Si O O Si O O O O O O Si Si O O O O O Si O O O O O Si O O Si Si Si O O O O O Si O Si O O Si O Si O O O O O O Si Si Si O Si O Si O O O O O Si Si Si O O O O O O O Hf O O Hf Hf O Hf O Hf O O Hf O O O Hf O O Hf O Hf O O Hf O O O O Hf O O O Hf Hf O O O Hf O Hf O Hf O O O Hf O Hf O Hf O O O Hf O O Hf O O Hf O Hf O O O Hf O O Cs Tl O Tl O Tl Tl Cs O Cs O Cs", "tags": "011101101001001000001100111100000101100011010011010001100011010011011000122121121211212112122221111211222212211222212111211221121211122122112122111111111111", "positions_angstrom": [[3.617, 1.126, 7.453], [0.176, 1.97, 11.53], [8.044, 0.708, 11.908], [8.039, 0.842, 10.294], [2.63, 7.328, 5.626], [6.07, 5.938, 12.37], [3.095, 1.395, 11.533], [6.095, 4.151, 5.863], [7.229, 7.062, 12.854], [1.507, 3.139, 6.249], [9.418, 0.23, 6.08], [2.13, 8.508, 10.016], [2.141, 4.634, 6.01], [0.182, 6.115, 6.072], [6.047, 2.868, 10.232], [10.441, 2.784, 5.916], [6.279, 2.517, 6.053], [1.749, 6.162, 6.402], [7.219, 9.412, 6.932], [8.988, 1.961, 8.003], [3.311, 10.33, 11.804], [9.526, 1.162, 12.444], [2.459, 2.173, 5.352], [8.832, 9.543, 7.032], [6.213, 4.27, 12.469], [4.41, 8.235, 11.19], [8.484, 7.903, 10.618], [0.821, 6.032, 13.467], [9.32, 8.074, 6.636], [2.61, 7.685, 8.722], [4.846, 8.746, 6.393], [6.202, 2.205, 7.652], [6.778, 5.261, 6.854], [8.253, 8.17, 12.189], [9.443, 6.507, 7.008], [0.094, 1.215, 10.067], [6.882, 1.708, 12.461], [1.699, 2.822, 7.844], [9.465, 6.393, 8.639], [7.808, 2.2, 5.602], [0.548, 7.244, 12.494], [5.857, 6.217, 10.757], [3.26, 8.761, 6.169], [0.284, 6.765, 10.949], [5.09, 1.649, 5.337], [9.194, 1.832, 6.378], [2.945, 1.656, 9.952], [2.91, 8.83, 11.387], [9.324, 9.931, 8.531], [8.528, 5.329, 11.028], [3.969, 6.852, 9.035], [2.619, 8.9, 7.647], [6.53, 4.688, 8.353], [1.908, 8.23, 12.512], [5.88, 2.82, 11.828], [3.077, 2.262, 8.48], [6.088, 8.315, 7.299], [6.265, 6.781, 6.809], [9.282, 6.47, 10.262], [1.662, 1.682, 12.215], [3.602, 1.123, 5.822], [4.322, 2.308, 12.122], [8.343, 5.433, 6.509], [1.749, 6.509, 8.01], [7.704, 9.696, 12.422], [9.71, 8.105, 12.962], [5.746, 3.326, 8.73], [9.253, 0.894, 9.214], [5.156, 7.426, 9.987], [5.972, 8.356, 8.932], [3.092, 10.142, 5.319], [4.138, 3.494, 8.58], [4.49, 4.465, 19.767], [-0.53, 7.703, 22.701], [-0.481, 9.454, 24.656], [2.788, 7.538, 15.816], [0.884, 9.452, 23.181], [1.362, 9.415, 21.067], [4.969, 6.156, 17.361], [6.133, 2.445, 23.2], [5.611, 9.32, 19.481], [4.722, 0.7, 22.711], [3.642, 7.667, 17.542], [2.052, 8.117, 18.815], [8.725, 4.196, 24.292], [9.083, 5.857, 20.679], [7.577, 9.45, 24.721], [2.656, 4.064, 20.568], [8.947, 2.466, 20.358], [7.245, 4.195, 22.913], [6.828, 9.424, 21.147], [6.133, 5.946, 23.199], [2.32, 9.45, 24.716], [7.579, 5.95, 24.721], [0.884, 2.451, 23.178], [9.236, 9.893, 20.187], [8.531, 7.763, 20.453], [1.78, 2.336, 16.203], [7.026, 4.18, 19.02], [6.136, 9.447, 23.195], [6.97, 7.715, 19.124], [3.937, 9.688, 20.546], [4.763, 2.446, 24.672], [4.718, 4.195, 22.713], [0.883, 5.952, 23.181], [1.999, 7.702, 22.897], [6.519, 5.811, 21.133], [7.248, 7.697, 22.908], [8.723, 7.698, 24.291], [8.068, 4.222, 20.877], [2.041, 5.964, 21.015], [4.719, 7.691, 22.713], [7.578, 2.445, 24.725], [8.725, 0.699, 24.29], [4.764, 5.944, 24.672], [0.298, 9.427, 18.858], [-0.532, 4.201, 22.7], [5.558, 2.651, 19.264], [4.413, 7.369, 19.678], [9.758, 7.725, 18.966], [-0.48, 2.451, 24.657], [2.536, 0.696, 20.773], [3.809, 2.084, 20.1], [3.466, 4.199, 24.294], [4.763, 9.448, 24.662], [5.804, 5.89, 19.234], [4.608, 2.51, 17.532], [2.002, 0.7, 22.895], [6.545, 0.721, 19.23], [3.467, 7.698, 24.294], [-0.349, 10.015, 17.209], [4.828, 9.208, 17.62], [7.95, 0.81, 20.797], [1.998, 4.204, 22.897], [-0.481, 5.95, 24.658], [2.737, 7.85, 20.717], [-0.527, 0.705, 22.699], [3.468, 0.698, 24.292], [1.949, 3.83, 18.777], [1.5, 2.447, 21.174], [7.25, 0.698, 22.905], [2.63, 2.218, 17.84], [2.321, 2.451, 24.708], [2.321, 5.953, 24.713], [2.59, 4.848, 11.293], [4.589, 8.352, 14.288], [4.815, 6.208, 13.315], [9.175, 4.434, 13.136], [0.019, 3.517, 11.484], [4.358, 4.511, 15.479], [1.06, 5.826, 15.832], [1.168, -0.109, 14.791], [6.513, 2.502, 21.16], [8.113, 8.149, 16.361], [1.775, 0.624, 18.913], [9.475, 2.542, 17.308]]}, "run_times": ["melt and quench of 2 cells with the learned potential PET-MAD, 64 runs (156 atoms): 1,880 to 4,487 s each on 4 vCPUs (AMD EPYC, Intel Xeon).", "r²SCAN relaxation, 124 runs (156 atoms): 123 to 1,184 s each on 16 vCPUs (AMD EPYC, Intel Xeon).", "HSE06 single point, 4 runs (156 atoms): 455 to 1,571 s each on 16 vCPUs (AMD EPYC, Intel Xeon)."]}